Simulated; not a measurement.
{"series": "Core levels after adsorption of compounds of Co on bare C54-TiSi₂(001)", "what_changes": "the ligands", "about": "These values are gathered from the members' own records, and the series may have further members that aren't given here. A pair of members is compared in the methods that have both. The methods disagree on it if two put it in opposite orders, each by more than any stated margin, and it's otherwise too close to tell if one is within that margin. Signs are counted likewise. A percentage is null where the mean size is within the margin. Agreement between methods doesn't show that they're right.", "quantities": [{"quantity": "Co 2p3/2 binding energy from the Fermi level, in eV", "methods_and_checks": ["Plane-wave PAW DFT in VASP 6.6.1, as the difference of total energies with and without a core hole, corrected on a surface for the hole's periodic images. Each functional takes the same structure, which r²SCAN+rVV10 in our DFT code relaxed, mostly from a learned potential's proposal. Each element's binding energies are tied to one measured line, so the functionals' agreement on their size shows little, and it's their changes between members that test them. The runs have a frozen core, and on our test molecules r²SCAN's 2p shifts of Al, Si, P and S were on average 6 to 7% larger than all-electron PySCF's, by up to 0.6 eV, and some metals' were off by as large a share or more. A small shift whose initial- and final-state parts nearly cancel can be off by a larger one. A member with unlike atoms of an element gives the sort that its note names. Unless the quantity names an element, that atom can be of another element from one member to the next, as the one that binds comes first. Outside metals each face has its own zero, its vacuum level, so a change of binding energy between faces includes that of their potentials, and spectra wouldn't show it as it stands. Members can differ in their site and coverage, and their own records have the known errors."], "members": [{"member": "CoCp(CO)2", "note": "2p3/2 of Co in CoCp(CO)2, bonded to 7 C, and to Si and Ti of the surface; its sort is unchecked against measurements", "r²SCAN": 779.43, "RPBE": 779.39, "PBEsol": 779.39}, {"member": "CoCp2", "note": "2p3/2 of Co in CoCp2, bonded to H and 2 C, and to 2 Si and Ti of the surface; its own record has a doubt; its sort is unchecked against measurements", "r²SCAN": 778.09, "RPBE": 778.12, "PBEsol": 778.14}], "agreement": {"margin": 0.1, "all methods": {"on_each_member's_sign": {"agree": 2, "disagree": 0}, "on_each_pair's_order": {"agree": 1, "disagree": 0}}, "RPBE against r²SCAN": {"on_each_member's_sign": {"agree": 2, "disagree": 0}, "on_each_pair's_order": {"agree": 1, "disagree": 0}, "mean_difference": -0.005, "mean_absolute_difference_as_percent_of_the_mean_size": 0.0, "mean_absolute_difference_in_changes_between_members_as_percent_of_their_mean_size": 5.2}, "PBEsol against r²SCAN": {"on_each_member's_sign": {"agree": 2, "disagree": 0}, "on_each_pair's_order": {"agree": 1, "disagree": 0}, "mean_difference": 0.005, "mean_absolute_difference_as_percent_of_the_mean_size": 0.0, "mean_absolute_difference_in_changes_between_members_as_percent_of_their_mean_size": 6.7}}}, {"quantity": "C 1s binding energy from the Fermi level, in eV", "methods_and_checks": ["Plane-wave PAW DFT in VASP 6.6.1, as the difference of total energies with and without a core hole, corrected on a surface for the hole's periodic images. Each functional takes the same structure, which r²SCAN+rVV10 in our DFT code relaxed, mostly from a learned potential's proposal. Each element's binding energies are tied to one measured line, so the functionals' agreement on their size shows little, and it's their changes between members that test them. The runs have a frozen core, and on our test molecules r²SCAN's 2p shifts of Al, Si, P and S were on average 6 to 7% larger than all-electron PySCF's, by up to 0.6 eV, and some metals' were off by as large a share or more. A small shift whose initial- and final-state parts nearly cancel can be off by a larger one. A member with unlike atoms of an element gives the sort that its note names. Unless the quantity names an element, that atom can be of another element from one member to the next, as the one that binds comes first. Outside metals each face has its own zero, its vacuum level, so a change of binding energy between faces includes that of their potentials, and spectra wouldn't show it as it stands. Members can differ in their site and coverage, and their own records have the known errors."], "members": [{"member": "CoCp(CO)2", "note": "1s of C in CoCp(CO)2, bonded to O and Co, and to 2 Si and Ti of the surface; its sort is unchecked against measurements", "r²SCAN": 284.2, "RPBE": 284.27, "PBEsol": 284.49}, {"member": "CoCp2", "note": "1s of C in CoCp2, bonded to H, 2 C and Co, and to Ti of the surface; the mean of 1 at 284.29 and 1 at 284.61 in r²SCAN; its own record has a doubt; its sort is unchecked against measurements", "r²SCAN": 284.45, "RPBE": 284.44, "PBEsol": 284.54}], "agreement": {"margin": 0.1, "all methods": {"on_each_member's_sign": {"agree": 2, "disagree": 0}, "on_each_pair's_order": {"agree": 0, "disagree": 0, "too_close_to_tell": 1}}, "RPBE against r²SCAN": {"on_each_member's_sign": {"agree": 2, "disagree": 0}, "on_each_pair's_order": {"agree": 1, "disagree": 0}, "mean_difference": 0.03, "mean_absolute_difference_as_percent_of_the_mean_size": 0.0, "mean_absolute_difference_in_changes_between_members_as_percent_of_their_mean_size": 32.0}, "PBEsol against r²SCAN": {"on_each_member's_sign": {"agree": 2, "disagree": 0}, "on_each_pair's_order": {"agree": 0, "disagree": 0, "too_close_to_tell": 1}, "mean_difference": 0.19, "mean_absolute_difference_as_percent_of_the_mean_size": 0.1, "mean_absolute_difference_in_changes_between_members_as_percent_of_their_mean_size": 80.0}}}, {"quantity": "shift from the substrate's own line, of a surface atom that the species has changed, in eV", "methods_and_checks": ["Plane-wave PAW DFT in VASP 6.6.1, as the difference of total energies with and without a core hole, corrected on a surface for the hole's periodic images. Each functional takes the same structure, which r²SCAN+rVV10 in our DFT code relaxed, mostly from a learned potential's proposal. Each element's binding energies are tied to one measured line, so the functionals' agreement on their size shows little, and it's their changes between members that test them. The runs have a frozen core, and on our test molecules r²SCAN's 2p shifts of Al, Si, P and S were on average 6 to 7% larger than all-electron PySCF's, by up to 0.6 eV, and some metals' were off by as large a share or more. A small shift whose initial- and final-state parts nearly cancel can be off by a larger one. A member with unlike atoms of an element gives the sort that its note names. Unless the quantity names an element, that atom can be of another element from one member to the next, as the one that binds comes first. Outside metals each face has its own zero, its vacuum level, so a change of binding energy between faces includes that of their potentials, and spectra wouldn't show it as it stands. Members can differ in their site and coverage, and their own records have the known errors."], "members": [{"member": "CoCp(CO)2", "note": "2p3/2 of surface Ti bonded to 7 Si, and to O and C of the species; its sort is unchecked against measurements", "r²SCAN": 0.68, "RPBE": 0.63, "PBEsol": 0.63}, {"member": "CoCp2", "note": "2p3/2 of surface Ti bonded to 8 Si, and to 5 C of the species; its own record has a doubt; its sort is unchecked against measurements", "r²SCAN": 1.04, "RPBE": 0.99, "PBEsol": 1.01}], "agreement": {"margin": 0.1, "all methods": {"on_each_member's_sign": {"agree": 2, "disagree": 0}, "on_each_pair's_order": {"agree": 1, "disagree": 0}}, "RPBE against r²SCAN": {"on_each_member's_sign": {"agree": 2, "disagree": 0}, "on_each_pair's_order": {"agree": 1, "disagree": 0}, "mean_difference": -0.05, "mean_absolute_difference_as_percent_of_the_mean_size": 5.8, "mean_absolute_difference_in_changes_between_members_as_percent_of_their_mean_size": 0.0}, "PBEsol against r²SCAN": {"on_each_member's_sign": {"agree": 2, "disagree": 0}, "on_each_pair's_order": {"agree": 1, "disagree": 0}, "mean_difference": -0.04, "mean_absolute_difference_as_percent_of_the_mean_size": 4.7, "mean_absolute_difference_in_changes_between_members_as_percent_of_their_mean_size": 5.6}}}]}